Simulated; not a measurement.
{"formula": "CuNb13O33", "space_group": "C2/m", "property": "band gap", "method": {"name": "HSE06, without phonons or spin–orbit coupling, but for the values that name the coupling", "program": "dft", "known_error": "In our tests on nine compounds of Cu with an early transition metal, HSE06 was usually too wide, by 0.3 eV on average, and in two such oxides of Ag it was within 0.25."}, "notes": ["HSE06's band edges were sought on its k-mesh, at points where the ground state's bands lie at or near their edges, and where its own levels pointed to a narrower gap. So a place that symmetry doesn't fix is usually taken from those bands, and is only rough.", "Coordinates of k are in the reciprocal axes of the conventional cell.", "The remaining notes are on the crystal's structure and ground state.", "r²SCAN binds monovalent Cu in oxides too weakly against divalent Cu and the metal, by about 0.1 eV for each Cu atom in our test against measurement. So it makes Cu₂O unstable against CuO and Cu, though the real one is stable."], "values": {"band_gap_eV": 1.98, "gap_type": "indirect", "valence_top_at": "zone-boundary point k = (0.5, 0.5, −0.5)", "conduction_bottom_at": "Γ", "least_direct_gap_eV": 2.38, "least_direct_gap_at": "near k = (0.97, 0.48, −0.5)", "band_gap_with_spin_orbit_eV": 1.94}, "structure": {"cell": {"a": 22.618, "b": 3.811, "c": 15.502, "beta": 91.55}, "sites": [["Cu", "2a", 0, 0, 0], ["Nb", "2c", 0, 0, 0.5], ["Nb", "4i", 0.0694, 0, 0.7285], ["Nb", "4i", 0.088, 0, 0.1805], ["Nb", "4i", 0.1389, 0, 0.9665], ["Nb", "4i", 0.156, 0, 0.4082], ["Nb", "4i", 0.2242, 0, 0.6385], ["Nb", "4i", 0.2927, 0, 0.8726], ["O", "2d", 0, 0.5, 0.5], ["O", "4i", 0.0125, 0, 0.2116], ["O", "4i", 0.0345, 0, 0.6198], ["O", "4i", 0.0731, 0, 0.0487], ["O", "4i", 0.0825, 0, 0.453], ["O", "4i", 0.102, 0, 0.865], ["O", "4i", 0.129, 0, 0.2896], ["O", "4i", 0.1526, 0, 0.6931], ["O", "4i", 0.1821, 0, 0.1131], ["O", "4i", 0.1959, 0, 0.5267], ["O", "4i", 0.2235, 0, 0.9306], ["O", "4i", 0.2512, 0, 0.3624], ["O", "4i", 0.2664, 0, 0.7636], ["O", "4i", 0.3201, 0, 0.5989], ["O", "4i", 0.3455, 0, 0.0028], ["O", "4i", 0.3884, 0, 0.8336], ["O", "4i", 0.4294, 0, 0.2536]], "relaxed_in": "r²SCAN", "starting_structure": "a measured one from the Crystallography Open Database"}, "ground_state": {"method": "r²SCAN", "program": "dft", "energy_above_hull_meV_per_atom": 3, "band_gap_eV": 1.04, "magnetic_order": "none"}, "notes_on_the_results": {"notes": ["The gap with spin–orbit coupling is HSE06's, less the 0.04 eV that the coupling takes from the gap in r²SCAN on this structure."]}, "run_times": {"this_property": ["HSE06 single point with band energies (47 atoms, 20 k-points, bands at 3 k-points): 6.3 min on 32 vCPUs (AMD EPYC).", "r²SCAN+SOC single point with band energies (47 atoms, 20 k-points, with a search for the band edges over many further k-points): 73 min on 16 vCPUs (AMD EPYC).", "Together these used 23 vCPU-hours.", "Of these, the runs added for a study of the band edges with spin–orbit coupling (methods run: r²SCAN+SOC) used 20 vCPU-hours.", "A calculation may also rest on runs that weren't added for it."]}}